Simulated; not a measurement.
{"title": "HfF₄ leaving (*F)₃(*O)₂(*OH)HfF, on bare monoclinic HfO₂(001) (after 4 HF)", "sort": "desorption of a product", "process": "chemical etching, by neutral molecules or atoms in a vacuum, with no ions, light or solvent", "equation": "(*F)₃(*O)₂(*OH)HfF → the surface without it + HfF₄(g)", "notation": "A star marks an atom that is bound to the rest of the solid, a dot a dangling bond, and (g) one molecule or atom in the gas.", "surface": "bare monoclinic HfO₂(001). The surface had already been through *Hf + *O + HF(g) → *Hf–F + *O–H. Then came *HfF + *O + HF(g) → *HfF–F + *O–H. Then came *HfF₂ + *O + HF(g) → *HfF₂–F + *O–H. Then came *HfF₃ + *O + HF(g) → *HfF₃–F + *O–H. Each earlier step gave the lowest such product that a search found, whatever its barrier.", "series": [{"series": "A surface atom desorbs with its end groups (the earlier steps: 4 × HF on one cation; what leaves with it: F₄)", "what_changes": "the surface and its site", "here": "bare monoclinic HfO₂(001); Hf"}, {"series": "A surface atom desorbs with its end groups (the surface: bare monoclinic HfO₂(001); the earlier steps: 4 × HX on one Hf; what leaves with it: X₄; the atom: Hf)", "what_changes": "the halogen X", "here": "F"}], "method": {"slab": "The slab was cut from the bulk crystal, with 4 trilayers, of which the lowest is held. Its back is bare and relaxed. For this record DFT relaxed all but the 24 held atoms of the slab's 104 (Hf₃₂H₄O₆₄F₄), in a periodic cell of 10.18 by 10.37 Å at 90° (1.06 nm²) that is 25 Å high.", "dft": "Plane-wave PAW DFT, with a cutoff of 570 eV (around which the plane waves fade out), the Γ point alone, Gaussian smearing of 0.01 eV and a dipole correction. Each gas is one molecule in a box, at the same cutoff. Structures were converged on r²SCAN+rVV10's own forces, to 0.03 eV/Å unless a doubt says otherwise, by our optimiser, in which a learned potential only chooses the next point. Each energy is then a single point with a search for lower electronic states, magnetic ones included. The values in HSE06-D3(BJ), rev-vdW-DF2, RPBE and ωB97M-V are such single points on r²SCAN+rVV10's structures, and not those methods' own minima or saddles. RPBE has no dispersion term, so can put a state that dispersion binds, as it does a large adsorbed molecule, far too high.", "search": "Paths were searched with the potential PET-MAD (PET-MAD-S 1.6, learned from r²SCAN without spin), with D3(BJ) added. From 1 choice of reacting atoms it relaxed 301 poses with the bonds half made, tried to climb from 21 of them to saddles, and drove the bonds from 30 other starts, and found 35 paths, repeats included. 3 of the lowest paths were then tried in DFT. The record gives the lowest, preferring those without side reactions. Each saddle has a negative curvature in DFT, and was followed down on both sides. A lower path, or another reaction altogether, may exist. Beside those counts, a second search from 24 new starts, with another learned potential, offered DFT two further paths. The lowest product was also sought by a second search, from new starts. DFT also relaxed another form of the surface before the step, which a learned potential had proposed.", "zero_point_terms": "They are harmonic, from the vibrations of 21 atoms at and around the reacting bonds, with all the others held.", "warnings": "The optimiser's points go through the program's interface for dynamics, which can warn of a trajectory's energy whenever the search jumps to an unrelated structure. A real change of electronic state at a given structure shows against its single point, and is then listed as a doubt."}, "known_errors": ["This sort of step hasn't been checked against measurements. Where 17 saddles from the same search were set against experiments, mostly for small molecules on silicon and metals, r²SCAN+rVV10's energy from the gas was off by 0.38 eV on average (70% of their mean size), and too low in 16.", "In a random 44 steps with a whole barrier, a harder search from another seed moved that by a mean 0.04 eV (3%), and lowered no highest saddle by over 0.05 eV, but in two it found only a barrier 0.3 or 0.5 eV (5 or 48%) higher. Of eight with a partial or stray path, it lowered one by 1.05 eV (75% of those barriers' mean). Of 11 with no barrier, it gave a saddle in one. ", "Energies are electronic ones, extrapolated to no smearing, with no zero-point, thermal or entropy terms and no spin–orbit coupling. They hold for this slab and coverage, and the slab's size wasn't varied for this case.", "A surface that earlier steps prepared may not be in its lowest form. "], "doubts": ["Some of these results are doubtful; see the notes after them."], "reacting_bonds": {"mechanism_searched": "The reacting Hf atom and its F₄ are drawn away from every atom that holds them. They may rest on others before they desorb.", "site_and_mechanism": "directly", "bonds_to_break": ["Hf85–O69", "Hf85–O74", "Hf85–O77", "F97–Hf84", "F99–Hf82", "F103–Hf81"]}, "outcome": "Three saddles were found on the path. The step's largest rise is from the surface before the step to the products apart. The group first moves to another site (Hf82–F103, Hf85–O90, Hf85–O93 and Hf87–F101 formed), so the saddles are those of that move, and not of its leaving.", "values": [{"quantity": "barrier, for a move to another site"}, {"quantity": "reverse barrier, for a move to another site"}, {"quantity": "largest rise"}, {"quantity": "reaction energy"}, {"quantity": "reaction energy before anything leaves, for a move to another site"}, {"quantity": "desorption energy of what leaves", "definition": "The energy of the products apart less that of the path's end. It includes the surface's relaxation afterwards, and no barrier to it was searched for.", "eV": {"r²SCAN+rVV10": 2.82, "HSE06-D3(BJ)": 2.73, "rev-vdW-DF2": 2.27, "RPBE": 1.21, "ωB97M-V": 2.86}, "agreement": "The slab's 4 methods with dispersion agree on the sign, and span 0.59 eV, or 21% of r²SCAN+rVV10's value. RPBE, without dispersion, has the same sign as r²SCAN+rVV10.", "zero_point_term_to_add_eV": {"r²SCAN+rVV10": -0.04}}, {"quantity": "reaction energy, from a lower form of the surface"}], "notes": ["A separate search over sites and conformers found no product of this equation alone that lies more than 0.05 eV below this path's."], "states": {"about": "All of these are r²SCAN+rVV10's, unless a key names another method. An atom's number is its place in the cell, and a bonded neighbour is any atom within about 1.3 times the sum of the covalent radii, which at a saddle can be a mere contact. Energies count from the surface before the step, with any arriving gas far away. An imaginary wavenumber is from DFT's curvature along a direction that the optimiser's model gave, so its size is a lower limit. Stiff vibrations are the harmonic ones above 1300 cm⁻¹, of the atoms around the reacting bonds alone. A slab's gap and edges are those of the whole thin slab at its k-points, surface states and underside included, so they aren't the material's own. Where a molecule has no bound empty level, its LUMO is a state of its box. The dipole is the whole cell's, and is positive where its positive end is on top.", "in_order": [{"state": "the surface before the step", "is": "a minimum", "energy_eV": 0.0, "lengths_Å": {"Hf85–O69": 2.24, "Hf85–O74": 2.28, "Hf85–O77": 2.01, "F97–Hf84": 2.22, "F99–Hf82": 2.2, "F103–Hf81": 2.1}, "stiff_vibrations_per_cm": [3288], "bonded_neighbours_Å": {"O69": "Hf58 2.05, Hf61 2.13, Hf85 2.24", "O74": "H104 0.99, Hf82 2.17, Hf85 2.28, Hf62 2.30", "O77": "Hf85 2.01, Hf83 2.02, Hf61 2.16", "Hf81": "O89 1.95, O79 2.05, O65 2.10, O93 2.14, O73 2.19, F103 2.10", "Hf82": "O94 1.94, O80 2.03, O74 2.17, O90 2.18, O66 2.20, O70 2.52, F99 2.20", "Hf84": "O96 1.99, O78 2.06, O92 2.15, O76 2.17, O68 2.22, O72 2.29, F97 2.22", "Hf85": "F101 1.91, F103 2.07, F99 2.11, F97 2.13, O77 2.01, O69 2.24, O74 2.28", "F97": "Hf85 2.13, Hf84 2.22", "F99": "Hf85 2.11, Hf82 2.20", "F103": "Hf85 2.07, Hf81 2.10"}, "bader_charges_e": {"O69": -1.38, "O74": -1.35, "O77": -1.34, "Hf81": 2.71, "Hf82": 2.72, "Hf84": 2.74, "Hf85": 2.83, "F97": -0.79, "F99": -0.78, "F103": -0.76}, "gap_eV": {"r²SCAN+rVV10": 4.25, "HSE06-D3(BJ)": 5.36}, "band_edges_from_the_vacuum_eV": {"r²SCAN+rVV10": {"highest_filled": -7.45, "lowest_empty": -3.2}, "HSE06-D3(BJ)": {"highest_filled": -8.22, "lowest_empty": -2.87}}, "dipole_e_Å": -0.03}, {"state": "the path's start", "is": "a minimum", "energy_eV": 0.0, "lengths_Å": {"Hf85–O69": 2.24, "Hf85–O74": 2.28, "Hf85–O77": 2.01, "F97–Hf84": 2.22, "F99–Hf82": 2.2, "F103–Hf81": 2.1}}, {"state": "saddle 1", "is": "a saddle", "energy_eV": 1.02, "lengths_Å": {"Hf85–O69": 3.33, "Hf85–O74": 3.48, "Hf85–O77": 2.07, "F97–Hf84": 3.1, "F99–Hf82": 3.7, "F103–Hf81": 2.1}, "imaginary_wavenumber_per_cm": 58, "stiff_vibrations_per_cm": [3414], "bonded_neighbours_Å": {"O69": "Hf61 2.04, Hf58 2.04, Hf81 2.28", "O74": "H104 0.98, Hf82 2.15, Hf62 2.32, Hf58 2.42", "O77": "Hf83 2.03, Hf85 2.07, Hf61 2.20", "Hf81": "O89 1.98, O79 2.06, O65 2.09, O73 2.17, O93 2.25, O69 2.28, F103 2.10", "Hf82": "O94 1.97, O80 1.98, O74 2.15, O90 2.17, O66 2.20, O70 2.23", "Hf84": "O96 1.99, O78 2.03, O92 2.10, O72 2.13, O76 2.18, O68 2.23", "Hf85": "F101 1.88, F99 1.96, F97 2.00, F103 2.07, O77 2.07, O93 2.56", "F97": "Hf85 2.00", "F99": "Hf85 1.96", "F103": "Hf85 2.07, Hf81 2.10"}, "bader_charges_e": {"O69": -1.35, "O74": -1.36, "O77": -1.35, "Hf81": 2.72, "Hf82": 2.72, "Hf84": 2.72, "Hf85": 2.8, "F97": -0.77, "F99": -0.74, "F103": -0.77}, "gap_eV": {"r²SCAN+rVV10": 4.25, "HSE06-D3(BJ)": 5.36}, "dipole_e_Å": 0.07, "other_bonds_since_the_reactants": "O69–Hf81 and Hf85–O93 formed"}, {"state": "intermediate 1", "is": "a minimum", "energy_eV": 0.53, "lengths_Å": {"Hf85–O69": 3.61, "Hf85–O74": 3.98, "Hf85–O77": 2.12, "F97–Hf84": 3.96, "F99–Hf82": 5.79, "F103–Hf81": 2.16}, "other_bonds_since_the_reactants": "O69–Hf81, Hf83–F101 and Hf85–O93 formed"}, {"state": "saddle 2", "is": "a saddle", "energy_eV": 1.12, "lengths_Å": {"Hf85–O69": 3.56, "Hf85–O74": 3.7, "Hf85–O77": 2.16, "F97–Hf84": 3.37, "F99–Hf82": 5.21, "F103–Hf81": 3.05}, "imaginary_wavenumber_per_cm": 73, "stiff_vibrations_per_cm": [3726], "bonded_neighbours_Å": {"O69": "Hf61 2.04, Hf58 2.06, Hf81 2.20", "O74": "H104 0.97, Hf82 2.18, Hf62 2.27, Hf58 2.39", "O77": "Hf83 2.03, Hf85 2.16, Hf61 2.18", "Hf81": "O89 1.99, O79 2.00, O65 2.08, O93 2.13, O73 2.14, O69 2.20", "Hf82": "O94 1.98, O80 1.99, O66 2.14, O90 2.16, O74 2.18, O70 2.38", "Hf84": "O96 2.00, O78 2.02, O92 2.08, O72 2.13, O76 2.14, O68 2.26", "Hf85": "F99 1.91, F97 1.97, F101 1.99, F103 2.03, O93 2.15, O77 2.16", "F97": "Hf85 1.97", "F99": "Hf85 1.91", "F103": "Hf85 2.03"}, "bader_charges_e": {"O69": -1.35, "O74": -1.32, "O77": -1.35, "Hf81": 2.71, "Hf82": 2.73, "Hf84": 2.71, "Hf85": 2.84, "F97": -0.77, "F99": -0.72, "F103": -0.8}, "gap_eV": {"r²SCAN+rVV10": 4.25, "HSE06-D3(BJ)": 5.36}, "dipole_e_Å": -0.05, "other_bonds_since_the_reactants": "O69–Hf81, Hf83–F101 and Hf85–O93 formed, and Hf86–O93 parted"}, {"state": "intermediate 2", "is": "a minimum", "energy_eV": 0.81, "lengths_Å": {"Hf85–O69": 3.37, "Hf85–O74": 3.34, "Hf85–O77": 2.05, "F97–Hf84": 2.41, "F99–Hf82": 4.84, "F103–Hf81": 4.02}, "other_bonds_since_the_reactants": "Hf58–O74, O69–Hf81, Hf82–F103, Hf83–F101 and Hf85–O93 formed, and Hf86–O93 parted"}, {"state": "saddle 3", "is": "a saddle", "energy_eV": 1.96, "lengths_Å": {"Hf85–O69": 4.71, "Hf85–O74": 4.47, "Hf85–O77": 4.72, "F97–Hf84": 5.7, "F99–Hf82": 3.7, "F103–Hf81": 4.09}, "imaginary_wavenumber_per_cm": 33, "stiff_vibrations_per_cm": [3682], "bonded_neighbours_Å": {"O69": "Hf58 2.05, Hf61 2.08, Hf81 2.15", "O74": "H104 0.97, Hf82 2.19, Hf62 2.27, Hf58 2.36", "O77": "Hf83 1.93, Hf61 2.01", "Hf81": "O89 2.00, O79 2.01, O65 2.11, O73 2.11, O69 2.15, O93 2.15", "Hf82": "O94 1.99, O80 2.03, O66 2.15, O74 2.19, O90 2.32, O70 2.37, F103 2.18", "Hf84": "O96 2.00, O78 2.01, O92 2.09, O72 2.11, O76 2.13, O68 2.27", "Hf85": "F97 1.89, F101 1.91, F99 1.92, F103 2.06, O93 2.12", "F97": "Hf85 1.89", "F99": "Hf85 1.92", "F103": "Hf85 2.06, Hf82 2.18"}, "bader_charges_e": {"O69": -1.36, "O74": -1.32, "O77": -1.26, "Hf81": 2.72, "Hf82": 2.76, "Hf84": 2.71, "Hf85": 2.82, "F97": -0.69, "F99": -0.72, "F103": -0.78}, "gap_eV": {"r²SCAN+rVV10": 4.25, "HSE06-D3(BJ)": 5.36}, "dipole_e_Å": -0.06, "other_bonds_since_the_reactants": "O69–Hf81 and Hf85–O93 formed, and Hf86–O93 parted"}, {"state": "the path's end", "is": "a minimum", "energy_eV": 1.01, "lengths_Å": {"Hf85–O69": 4.54, "Hf85–O74": 4.21, "Hf85–O77": 4.89, "F97–Hf84": 7.19, "F99–Hf82": 3.98, "F103–Hf81": 4.52}, "stiff_vibrations_per_cm": [3690], "bonded_neighbours_Å": {"O69": "Hf58 2.03, Hf61 2.05, Hf81 2.19", "O74": "H104 0.97, Hf82 2.18, Hf62 2.30, Hf58 2.42", "O77": "Hf83 1.95, Hf61 2.03", "Hf81": "O89 1.98, O79 2.01, O93 2.10, O73 2.11, O65 2.14, O69 2.19", "Hf82": "O94 1.98, O80 2.03, O74 2.18, O66 2.20, O90 2.23, O70 2.23, F103 2.24", "Hf84": "O96 2.00, O78 2.01, O72 2.10, O92 2.11, O76 2.12, O68 2.26", "Hf85": "F97 1.89, F99 1.92, F101 2.01, F103 2.02, O93 2.18, O90 2.32", "F97": "Hf85 1.89", "F99": "Hf85 1.92", "F103": "Hf85 2.02, Hf82 2.24"}, "bader_charges_e": {"O69": -1.35, "O74": -1.32, "O77": -1.29, "Hf81": 2.72, "Hf82": 2.75, "Hf84": 2.71, "Hf85": 2.84, "F97": -0.7, "F99": -0.72, "F103": -0.76}, "gap_eV": {"r²SCAN+rVV10": 4.26, "HSE06-D3(BJ)": 5.36}, "dipole_e_Å": -0.15, "other_bonds_since_the_reactants": "O69–Hf81, Hf82–F103, Hf85–O90, Hf85–O93 and Hf87–F101 formed, and Hf86–O93 parted"}, {"state": "the surface after the step", "is": "a minimum", "stiff_vibrations_per_cm": [3659], "bonded_neighbours_Å": {"O69": "Hf58 2.06, Hf61 2.08, Hf81 2.19", "O74": "H104 0.97, Hf82 2.18, Hf62 2.38, Hf58 2.39", "O77": "Hf83 1.94, Hf61 2.02", "Hf81": "O89 2.03, O65 2.03, O79 2.06, O93 2.15, O73 2.16, O69 2.19", "Hf82": "O94 1.96, O80 1.99, O66 2.16, O74 2.18, O70 2.19, O90 2.21", "Hf84": "O96 1.99, O78 2.01, O92 2.10, O72 2.12, O76 2.17, O68 2.24"}, "bader_charges_e": {"O69": -1.36, "O74": -1.34, "O77": -1.28, "Hf81": 2.69, "Hf82": 2.71, "Hf84": 2.7}, "gap_eV": {"r²SCAN+rVV10": 4.25, "HSE06-D3(BJ)": 5.35}, "band_edges_from_the_vacuum_eV": {"r²SCAN+rVV10": {"highest_filled": -6.44, "lowest_empty": -2.19}, "HSE06-D3(BJ)": {"highest_filled": -7.15, "lowest_empty": -1.8}}, "dipole_e_Å": 0.56, "other_bonds_since_the_reactants": "O69–Hf81 formed"}, {"state": "the leaving gas", "is": "a molecule of HfF₄", "bonded_neighbours_Å": {"Hf85": "F101 1.89, F99 1.89, F103 1.89, F97 1.89", "F97": "Hf85 1.89", "F99": "Hf85 1.89", "F103": "Hf85 1.89"}, "bader_charges_e": {"Hf85": 2.78, "F97": -0.69, "F99": -0.69, "F103": -0.69}, "homo_lumo_gap_eV": {"r²SCAN+rVV10": 9.38, "HSE06-D3(BJ)": 10.47}}]}, "structures": {"about": "Positions in Å of the reacting groups and the atoms that hold them, with the vacuum along +z. The minima and saddles are r²SCAN+rVV10's. The slab is periodic in its plane, so two bonded atoms may be printed a cell apart.", "saddle 1": "Hf58 2.07 -0.14 12.12; Hf61 4.24 2.35 12.53; Hf62 4.39 -2.78 12.51; O65 0.70 3.74 12.95; O66 0.95 -1.59 12.95; O68 -4.19 -1.61 13.04; O69 2.59 1.44 13.31; O70 2.84 -3.85 13.35; O72 -2.20 -3.90 13.29; O73 3.14 4.02 13.71; O74 3.28 -1.28 13.88; O76 -1.75 -1.32 13.72; O77 4.87 1.81 14.57; O78 -4.96 -3.54 14.44; O79 -0.02 1.63 14.31; O80 0.18 -3.60 14.27; Hf81 1.53 2.92 14.68; Hf82 1.75 -2.51 14.77; Hf83 6.60 2.86 14.79; Hf84 -3.16 -2.65 14.73; Hf85 3.99 1.11 16.31; Hf87 -1.36 0.29 15.03; O89 0.37 4.15 15.71; O90 0.49 -1.00 15.70; O92 -2.64 -1.12 16.07; O93 3.10 3.51 16.18; O94 2.74 -3.74 15.96; O96 -2.25 -3.98 15.90; F97 4.98 -0.52 15.71; F99 3.12 -0.27 17.39; F101 5.10 1.86 17.64; F103 1.97 1.32 15.96; H104 4.01 -0.93 14.43", "saddle 2": "Hf58 2.07 -0.11 12.08; Hf61 4.29 2.34 12.59; Hf62 4.39 -2.75 12.46; O65 0.63 3.78 13.00; O66 0.93 -1.53 12.94; O68 -4.20 -1.60 13.03; O69 2.59 1.47 13.29; O70 2.85 -3.82 13.33; O72 -2.16 -3.95 13.25; O73 3.07 4.05 13.82; O74 3.29 -1.26 13.77; O76 -1.76 -1.39 13.69; O77 4.90 1.71 14.59; O78 -4.96 -3.51 14.38; O79 0.03 1.52 14.32; O80 0.22 -3.58 14.25; Hf81 1.51 2.84 14.63; Hf82 1.68 -2.33 14.78; Hf83 6.46 2.92 15.03; Hf84 -3.12 -2.71 14.68; Hf85 4.09 1.11 16.50; Hf87 -1.41 0.26 15.03; O89 0.43 4.12 15.71; O90 0.23 -1.08 15.77; O92 -2.79 -1.12 15.98; O93 2.80 2.81 16.32; O94 2.69 -3.56 15.95; O96 -2.22 -4.05 15.85; F97 4.87 -0.69 16.27; F99 3.54 0.99 18.33; F101 5.66 2.20 17.02; F103 2.42 0.17 15.81; H104 3.92 -0.78 14.33", "saddle 3": "Hf58 2.08 -0.12 12.07; Hf61 4.33 2.32 12.60; Hf62 4.40 -2.74 12.44; O65 0.63 3.75 13.00; O66 0.95 -1.49 13.02; O68 -4.19 -1.61 13.03; O69 2.58 1.44 13.31; O70 2.88 -3.80 13.35; O72 -2.11 -3.92 13.25; O73 3.05 4.02 13.90; O74 3.33 -1.21 13.74; O76 -1.78 -1.34 13.73; O77 5.05 1.67 14.36; O78 -4.89 -3.56 14.40; O79 -0.04 1.53 14.32; O80 0.25 -3.55 14.31; Hf81 1.52 2.76 14.64; Hf82 1.78 -2.31 14.83; Hf83 6.43 2.91 14.89; Hf84 -3.09 -2.72 14.68; Hf85 2.21 0.19 17.83; Hf87 -1.49 0.32 15.04; O89 0.51 4.12 15.71; O90 0.15 -0.98 15.82; O92 -2.94 -1.08 15.97; O93 2.00 1.87 16.55; O94 2.71 -3.66 15.96; O96 -2.18 -4.06 15.84; F97 3.95 0.07 18.55; F99 1.14 -1.32 18.34; F101 1.36 1.39 19.05; F103 2.74 -0.85 16.14; H104 3.89 -0.59 14.24", "the path's end": "Hf58 2.07 -0.12 12.07; Hf61 4.30 2.33 12.56; Hf62 4.46 -2.70 12.45; O65 0.61 3.78 13.00; O66 1.01 -1.55 13.02; O68 -4.15 -1.57 13.08; O69 2.55 1.48 13.22; O70 2.95 -3.80 13.32; O72 -2.09 -3.90 13.25; O73 3.04 4.01 13.88; O74 3.37 -1.20 13.80; O76 -1.72 -1.30 13.78; O77 4.95 1.68 14.37; O78 -4.83 -3.55 14.40; O79 -0.02 1.53 14.30; O80 0.33 -3.64 14.27; Hf81 1.52 2.78 14.66; Hf82 1.90 -2.48 14.79; Hf83 6.42 2.87 14.85; Hf84 -3.03 -2.69 14.69; Hf85 1.48 -0.02 17.37; Hf87 -1.46 0.39 15.15; O89 0.47 4.06 15.74; O90 0.33 -1.25 15.78; O92 -2.77 -1.13 16.08; O93 2.38 1.48 16.07; O94 2.77 -3.86 15.94; O96 -2.09 -4.03 15.85; F97 2.39 0.76 18.83; F99 0.69 -1.41 18.43; F101 -0.24 0.93 16.96; F103 2.80 -1.19 16.39; H104 3.95 -0.59 14.27"}, "notes_on_the_results": {"doubts": ["At saddle 3 none of the step's own bonds is clearly forming or breaking: each is either well beyond a bond's length or little changed by the unstable mode, in which F101 moves most. So it's either a very loose saddle or that of another motion on the way, such as a group's turning. Values that rest on it are this path's, and a better path may lie lower."]}, "run_times": ["search for the lowest product with the learned potential PET-MAD and D3(BJ), 5 runs (98 to 104 atoms): 241 to 626 s each on 16 vCPUs (AMD EPYC).", "r²SCAN+rVV10 relaxation, with the learned potential PET-MAD choosing the steps, 13 runs (96 to 104 atoms): 40 to 256 s each on 16 vCPUs (AMD EPYC, AMD EPYC 9755, Intel Xeon).", "r²SCAN+rVV10 single point, with a search for lower electronic states, 21 runs (96 to 104 atoms): 59 to 260 s each on 16 vCPUs (AMD EPYC, AMD EPYC 9755, Intel Xeon).", "r²SCAN+rVV10 relaxation of a molecule in the DFT code, with the learned potential PET-MAD choosing the steps, 4 runs (2 to 5 atoms): 11 to 94 s each on 8 vCPUs (AMD EPYC, AMD EPYC 9755, Intel Xeon).", "r²SCAN+rVV10 single point of a molecule in the DFT code, with a search for lower electronic states, 4 runs (2 to 5 atoms): 17 to 81 s each on 8 vCPUs (AMD EPYC, AMD EPYC 9755, Intel Xeon).", "relaxations with the learned potential PET-MAD and D3(BJ) (104 atoms): 266 s on 8 vCPUs (AMD EPYC).", "search for the step's paths with the learned potential PET-MAD and D3(BJ), 2 runs (104 atoms): 5,437 to 6,263 s each on 16 vCPUs (AMD EPYC, Intel Xeon).", "starts for a second search with the learned potential PET-MAD and D3(BJ), 2 runs (104 atoms): 228 to 355 s each on 8 vCPUs (AMD EPYC, Intel Xeon).", "searches for saddles and their ends with a learned potential, and not DFT, 2 runs (104 atoms): 108 to 112 s each on one shared H100.", "single points on a second search's paths with the learned potential PET-MAD and D3(BJ), 2 runs (104 atoms): 145 to 162 s each on 4 vCPUs (AMD EPYC).", "r²SCAN+rVV10 search for saddles and their ends in the DFT code, with the learned potential PET-MAD choosing the steps, 2 runs (104 atoms): 4,459 to 6,268 s each on 16 vCPUs (AMD EPYC, Intel Xeon).", "first guesses at the step's saddles with the learned potential PET-MAD and D3(BJ) (104 atoms): 409 s on 16 vCPUs (AMD EPYC).", "relaxations with a learned potential, and not DFT (99 atoms): 11 s on one shared H100.", "checks of the proposed structures with the learned potential PET-MAD and D3(BJ) (104 atoms): 38 s on 8 vCPUs (AMD EPYC).", "rev-vdW-DF2 single point of a molecule in the DFT code, with a search for lower electronic states (5 atoms): 30 s on 8 vCPUs (AMD EPYC).", "RPBE single point of a molecule in the DFT code, with a search for lower electronic states (5 atoms): 17 s on 8 vCPUs (AMD EPYC).", "HSE06-D3(BJ) single point of a molecule in the DFT code, with a search for lower electronic states (5 atoms): 43 s on 8 vCPUs (AMD EPYC).", "ωB97M-V single point of a molecule in the DFT code, with a search for lower electronic states (5 atoms): 249 s on 8 vCPUs (Intel Xeon).", "rev-vdW-DF2 single point, with a search for lower electronic states, 3 runs (99 to 104 atoms): 37 to 85 s each on 16 vCPUs (AMD EPYC, Intel Xeon).", "RPBE single point, with a search for lower electronic states, 3 runs (99 to 104 atoms): 29 to 66 s each on 16 vCPUs (AMD EPYC, Intel Xeon).", "HSE06-D3(BJ) single point, with a search for lower electronic states, 2 runs (99 to 104 atoms): 1,060 to 1,090 s each on 16 vCPUs (Intel Xeon).", "ωB97M-V single point, with a search for lower electronic states, 2 runs (99 to 104 atoms): 1,533 to 2,307 s each on 16 vCPUs (AMD EPYC).", "r²SCAN+rVV10 force constants by finite differences in the DFT code, 6 runs (99 to 104 atoms): 1,269 to 2,356 s each on 16 vCPUs (AMD EPYC 9755, Intel Xeon 6975P-C).", "r²SCAN+rVV10 force constants by finite differences in the DFT code (5 atoms): 127 s on 8 vCPUs (AMD EPYC 9755).", "rev-vdW-DF2 single points on 5 structures in the DFT code, with a search for lower electronic states (104 atoms): 255 s on 16 vCPUs (AMD EPYC).", "RPBE single points on 5 structures in the DFT code, with a search for lower electronic states (104 atoms): 241 s on 16 vCPUs (Intel Xeon).", "HSE06-D3(BJ) single points on 5 structures in the DFT code, with a search for lower electronic states (104 atoms): 1,732 s on 16 vCPUs (AMD EPYC).", "ωB97M-V single points on 5 structures in the DFT code, with a search for lower electronic states (104 atoms): 11,960 s on 16 vCPUs (Intel Xeon 6975P-C).", "HSE06-D3(BJ) single point, with a search for lower electronic states (104 atoms): 19 s on one H100.", "ωB97M-V single point, with a search for lower electronic states (104 atoms): 53 s on one H100."]}